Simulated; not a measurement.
{"formula": "Ga8SbAs7", "space_group": "F-43m", "property": "core-level binding energy in X-ray photoemission", "of": {"line": "Ga 2p3/2"}, "method": {"name": "HSE06 without the valence electrons' spin–orbit coupling, with a core electron taken out of one atom in a supercell of 64 atoms, and the valence electrons relaxed (ΔSCF)", "program": "dft", "known_error": "In our tests without moments, this calculation in HSE06 put 15 measured lines of elements past Ti too low by 0.4 to 2.8 eV, so only differences between one element's crystals should be set against measurements."}, "notes": ["The hole leaves the supercell charged. The DFT code adds 0.14 eV for its periodic images, with the electrons' permittivity of 12.4 that it gives in r²SCAN.", "Counted from the valence band's top, an energy tells as much of that top as of the atom's charge, and a spectrum that is counted from the Fermi level would lie higher.", "If the valence band's top is mainly of the p states of Sb, spin–orbit coupling would raise it, and the energy with it, by tenths of an eV.", "The sites of Ga are numbered as the structure lists them, and a value without a site is the mean over its atoms.", "The energies are the calculation's own, with no measured line to set their scale. In the supercell, the DFT code's search for a lower state of the electrons was off. Satellites, vibrations and surfaces are left out.", "The remaining notes are on the crystal's structure and ground state.", "With spin–orbit coupling a gap in r²SCAN is usually too narrow, so it needn't be nearer the real one than the gap without."], "caution": "The crystal's structure or ground state is in some doubt; see the notes after the results.", "values": {"binding_energy_from_the_valence_band_top_eV": 1113.81, "binding_energy_from_the_valence_band_top_by_site_eV": {"Ga1": 1113.7, "Ga2": 1113.91}, "counted_from": "the valence band's top"}, "structure": {"cell": {"a": 11.455}, "sites": [["Ga", "16e", 0.1295, 0.1295, 0.1295], ["Ga", "16e", 0.6247, 0.6247, 0.6247], ["Sb", "4a", 0, 0, 0], ["As", "4b", 0.5, 0.5, 0.5], ["As", "24g", 0.0001, 0.25, 0.25]], "relaxed_in": "r²SCAN", "starting_structure": "an ordered model of a disordered alloy, made by putting other elements into a structure from the Materials Project or the Crystallography Open Database and relaxing it with the learned potential PET-OMat"}, "ground_state": {"method": "r²SCAN", "program": "dft", "energy_above_hull_meV_per_atom": 18, "magnetic_order": "none"}, "notes_on_the_results": {"notes": ["The same calculation in plain r²SCAN gives a mean of 1119.41 eV. Part of that difference is the core's own, and alike in all of the element's crystals.", "The remaining notes are on the crystal's structure and ground state.", "Without spin–orbit coupling, a narrow gap in r²SCAN of a compound of Sb, Te, Hg or Tl can be too wide as well as too narrow."]}, "run_times": {"this_property": ["HSE06 single point (16 atoms, 32 k-points): 41 s on 16 vCPUs (AMD EPYC).", "r²SCAN DFPT permittivity and Born charges with their ground state (16 atoms, 5×5×5 k-mesh, further k-points of its own for the field's response): 70 s on 16 vCPUs (AMD EPYC).", "pydefect, image-charge correction: 2 s on 4 vCPUs (Intel Xeon).", "HSE06 ΔSCF core-level binding energy from a ground state and a spin-polarised core-hole run, 2 runs (64 atoms, 2×2×2 k-mesh): 48 to 59 min each on 32 vCPUs (Intel Xeon).", "r²SCAN single point (16 atoms, 32 k-points): 12 s on 4 vCPUs (AMD EPYC).", "r²SCAN ΔSCF core-level binding energy from a ground state and a spin-polarised core-hole run, 2 runs (64 atoms, 2×2×2 k-mesh): 2.0 to 2.1 min each on 16 vCPUs (AMD EPYC).", "Together these used 58 vCPU-hours."]}}